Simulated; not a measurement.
{"formula": "Gd5Mg3", "space_group": "P4/mmm", "property": "electric field gradients and quadrupole couplings", "method": {"name": "r²SCAN", "program": "dft", "known_error": "In our tests on 74 crystals, none a known magnet or with a U, 83 quadrupole couplings lay typically 10% from the measured ones, but small ones can be far off, and in four salts with nearly degenerate d orbitals Fe's Mössbauer splittings were mostly 1.6 to 3 times too large."}, "notes": ["The gradients are for atoms at rest. Vzz is the tensor's principal value of largest size. A coupling is the size of eQVzz/h, for the isotope's tabulated quadrupole moment Q (Stone, IAEA, INDC(NDS)-0833, 2021). A site's number counts its element's sites in the structure's order.", "Spin–orbit coupling is left out, which can move the gradients at and beside Gd. In our tests it moved some heavy elements' by next to nothing, and Bi's in Bi₂Se₃ by over half.", "The gradient at Gd1, Gd2 and Gd3 is less sure than the known error says: in our tests on three metals, Gd's was 0.4 to 1.6 times the measured one.", "The gradients are those of the magnetic state, whose order, uneven filling of the orbitals or slight distortion can give a site a gradient or an asymmetry that the structure's symmetry forbids. Where it makes a site's atoms differ, the largest is given. An NQR line leaves out the hyperfine field of that order, which would split it.", "The remaining notes are on the crystal's structure and ground state.", "r²SCAN can choose the wrong magnetic order in a metal."], "caution": "Some of these results are doubtful; see the notes after them.", "structure": {"cell": {"a": 3.847, "c": 16.167}, "sites": [["Gd", "1a", 0, 0, 0], ["Gd", "2g", 0, 0, 0.238], ["Gd", "2h", 0.5, 0.5, 0.381], ["Mg", "1b", 0, 0, 0.5], ["Mg", "2h", 0.5, 0.5, 0.1185]], "relaxed_in": "r²SCAN", "starting_structure": "a guess, made by putting other elements into another crystal's structure, and relaxing or resizing it with learned potentials"}, "values": {"sites": {"Gd1": {"Vzz_1e21_V_per_m2": 0.13, "asymmetry": 0.0, "isotope": "155Gd", "quadrupole_coupling_size_MHz": 4.09, "highest_NQR_line_MHz": 2.04}, "Gd2": {"Vzz_1e21_V_per_m2": 1.34, "asymmetry": 0.0, "isotope": "155Gd", "quadrupole_coupling_size_MHz": 41.3, "highest_NQR_line_MHz": 20.6}, "Gd3": {"Vzz_1e21_V_per_m2": 1.88, "asymmetry": 0.0, "isotope": "155Gd", "quadrupole_coupling_size_MHz": 57.7, "highest_NQR_line_MHz": 28.9}, "Mg1": {"Vzz_1e21_V_per_m2": -0.14, "asymmetry": 0.0, "Vzz_axis": "along c", "isotope": "25Mg", "quadrupole_coupling_size_MHz": 0.675, "highest_NQR_line_MHz": 0.203}, "Mg2": {"Vzz_1e21_V_per_m2": -0.07, "asymmetry": 0.0, "Vzz_axis": "along c", "isotope": "25Mg", "quadrupole_coupling_size_MHz": 0.324, "highest_NQR_line_MHz": 0.097}}}, "ground_state": {"method": "r²SCAN", "program": "dft", "energy_above_hull_meV_per_atom": 5, "magnetic_order": "ferromagnetic", "kind_of_order_is_decided_in_this_method": false}, "notes_on_the_results": {"notes": ["At Mg2, a coarser mesh of k-points changes the gradient by 9%.", "At Gd1, Gd2 and Gd3, a coarser mesh of k-points may change the gradient by up to a quarter, or by 0.04 × 10²¹ V/m² where it is small.", "The remaining notes are on the crystal's structure and ground state.", "The magnetic order is undecided, since the lowest states are too close to rank with confidence."]}, "run_times": {"this_property": ["r²SCAN single point with electric field gradients, 2 runs (8 atoms, spin-polarised): 37 s (864 k-points) and 42 s (1,734 k-points) on 16 vCPUs (AMD EPYC)."]}}